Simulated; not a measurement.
{"material": "amorphous Nd₂Ti₂O₇ on monolayer WSe₂", "family": "amorphous insulators on monolayer channels", "design": {"channel": "WSe2", "host": "Ti", "guest": "Nd", "share": 0.5, "nitrogen": 0}, "what": "one periodic stack of amorphous Nd₂Ti₂O₇ and monolayer WSe₂, with two interfaces", "formula": "Nd22Ti22W12H8O81Se24", "method": "A stack is periodic, with one perfect trigonal prismatic sheet of 12 formula units between the two faces of a film of the insulator. The film was melted and quenched alone by the learned potential PET-MAD, with every mass set to 25 u, and four hydrogens on each face, which extra anions balance (two H₂O in an oxide). Restraints kept it within 21 Å, the anions apart, and each hydrogen on an anion near its face. That potential, with D3's dispersion, laid the sheet on the film and set the stack's height. Then r²SCAN+rVV10 relaxed its atoms for up to about eight steps at Γ, and r²SCAN at one other k-point lined up the sheet and the film's middle by the potentials at their atoms. The insulator's edges are medians over 6 cells of the glass alone, which PET-MAD quenched and r²SCAN relaxed. They are from PBE0 with 1/ε∞ of exact exchange, in one snapshot of PET-MAD's zero-point and 300 K vibrations. The sheet is cut from the 2H crystal, as r²SCAN+rVV10 relaxes that. Its edges are the free sheet's in HSE06, each moved as spin–orbit coupling moves r²SCAN's. The code is our DFT code, but for the crystal, the spin–orbit shifts and the glass's ε∞, which are VASP's.", "check_against_measurements": {"summary": "This method failed its check, against 20 barriers for holes by photoemission on MoS₂ and WS₂ of one or more layers. A change of insulator was 1.31 eV off (root mean square), where 0.5 was allowed and predicting no change gives 1.28. The values were 1.0 eV off, and the worst, one each of TiO₂ and ZnO, 2.5 eV. Three changes of channel on silica were 0.95 eV off, against 0.57. Six conduction edges by internal photoemission were from 0.4 eV too low to 1.4 eV too high. These figures are from before hydrogen was tethered to the anions in the melt. The channel's gap, which the barrier for electrons subtracts, is unchecked, as are the density, the permittivity and the bonds.", "properties": {}}, "known_limit": "Where our DFT code holds a lanthanide's 4f shell in the core, it uses pslibrary's PAW files with an added f projector. That projector was set by agreement with VASP, so a repeat in VASP isn't wholly independent.", "caveats": ["The barriers rest on the dipoles of the film's faces, which the potential and the assumed amount of hydrogen set, and the standard errors leave that out. The potential feels no long-range field, and nothing keeps a film unpolarised. So a stack's barriers are for the film's middle, between faces whose own can differ by 2 eV. An insulator that is grown on a sheet may meet it quite differently, and its screening of the sheet's gap isn't included.", "A stack has a gap if r²SCAN gives it over 0.3 eV at its one k-point. The others are averaged in, and the mean is unsound if they are the majority.", "The learned potential treated Nd as La. DFT has Nd with its 4f shell in the core, so the edges leave out any 4f levels.", "By our own rule, a cell is partly crystallised if its cations' strongest Bragg peak is over half a perfect crystal's. Glassy ones have 0.15 to 0.4 of it, and some lie between.", "The hybrid's gaps of these glasses can miss those of real films by about 2 eV either way. Silica's is 9.9 eV against a measured 8.9 (Afanas'ev and Stesmans, 2000).", "The quick quench leaves defects in some films, such as molecules of water, or silicon with under four anions."], "this_stack": {"electron_barrier_ev": 1.704, "hole_barrier_ev": 1.733, "r2scan_gap_at_one_k_point_ev": 2.07}, "mean_of_all_stacks": {"electron_barrier_ev": 1.732, "hole_barrier_ev": 1.704, "percent_with_a_gap": 100.0}, "partly_crystallised": false, "strongest_bragg_peak_of_the_cations": 0.267, "closest_pair_across_without_hydrogen": {"atoms": "Se–O", "angstrom": 2.97}, "hydrogens_on_no_anion": 0, "oxygens_with_two_or_more_hydrogens": 0, "quench_ps": 13.8, "structure_from_learned_potential": {"lattice_angstrom": [[11.424, 0.0, 0.0], [-5.712, 9.894, 0.0], [0.0, 0.0, 25.07]], "sites_fractional": [["W", 0.1799, 0.6797, 0.0641], ["Se", 0.8455, 0.3465, 0.9985], ["Se", 0.8448, 0.3454, 0.1312], ["W", 0.3448, 0.0117, 0.065], ["Se", 0.0118, 0.6782, 0.9982], ["Se", 0.0143, 0.6797, 0.1309], ["W", 0.1757, 0.1773, 0.0666], ["Se", 0.8454, 0.8458, 0.9991], ["Se", 0.8476, 0.8476, 0.1298], ["W", 0.3448, 0.5128, 0.0653], ["Se", 0.0124, 0.1799, 0.9992], ["Se", 0.0096, 0.1793, 0.1321], ["W", 0.5116, 0.8461, 0.0645], ["Se", 0.1795, 0.5121, 0.9983], ["Se", 0.1791, 0.514, 0.1307], ["W", 0.5121, 0.3459, 0.066], ["Se", 0.1789, 0.014, 0.9988], ["Se", 0.1784, 0.0109, 0.1318], ["W", 0.6787, 0.6783, 0.0653], ["Se", 0.3423, 0.3429, 0.0011], ["Se", 0.3444, 0.3459, 0.1326], ["W", 0.8452, 0.0143, 0.0648], ["Se", 0.5131, 0.6786, 0.9994], ["Se", 0.5119, 0.6799, 0.131], ["W", 0.6784, 0.1791, 0.0647], ["Se", 0.3457, 0.8462, 0.9977], ["Se", 0.3448, 0.8449, 0.1312], ["W", 0.8457, 0.5127, 0.0653], ["Se", 0.5113, 0.1803, 0.9992], ["Se", 0.5117, 0.1781, 0.1315], ["W", 0.014, 0.8461, 0.0646], ["Se", 0.6786, 0.5117, 0.9996], ["Se", 0.6796, 0.513, 0.1319], ["W", 0.0121, 0.3463, 0.065], ["Se", 0.6784, 0.013, 0.9981], ["Se", 0.6777, 0.0122, 0.131], ["Nd", 0.0856, 0.6275, 0.2866], ["Ti", 0.3187, 0.6117, 0.8327], ["O", 0.321, 0.5956, 0.5682], ["Ti", 0.8714, 0.8769, 0.5855], ["O", 0.4021, 0.3892, 0.653], ["Nd", 0.5368, 0.3097, 0.5063], ["O", 0.1345, 0.3387, 0.3933], ["O", 0.7931, 0.2514, 0.3005], ["O", 0.1435, 0.3262, 0.589], ["O", 0.5482, 0.2585, 0.6881], ["Ti", 0.9084, 0.4063, 0.5166], ["O", 0.9046, 0.6389, 0.2522], ["O", 0.8064, 0.4791, 0.4931], ["Nd", 0.1012, 0.9959, 0.4725], ["Ti", 0.8565, 0.6708, 0.5018], ["O", 0.9524, 0.3516, 0.4517], ["O", 0.4879, 0.0401, 0.8739], ["O", 0.3058, 0.2266, 0.5605], ["O", 0.0568, 0.3597, 0.7481], ["O", 0.7309, 0.6202, 0.3363], ["O", 0.3027, 0.9932, 0.5018], ["O", 0.6994, 0.7447, 0.2417], ["O", 0.2031, 0.7095, 0.7229], ["O", 0.8225, 0.1483, 0.3872], ["O", 0.9297, 0.0572, 0.6088], ["O", 0.0484, 0.1818, 0.4886], ["O", 0.6931, 0.4819, 0.8147], ["O", 0.8739, 0.8613, 0.5059], ["Ti", 0.986, 0.2005, 0.427], ["O", 0.3922, 0.9907, 0.7398], ["O", 0.5004, 0.8984, 0.5136], ["O", 0.9985, 0.1544, 0.3006], ["Ti", 0.4442, 0.2641, 0.6324], ["O", 0.78, 0.78, 0.7739], ["Nd", 0.2999, 0.2499, 0.8712], ["O", 0.2847, 0.8391, 0.3072], ["Ti", 0.0832, 0.5267, 0.7181], ["Ti", 0.8252, 0.1219, 0.3154], ["O", 0.2193, 0.3966, 0.8276], ["Ti", 0.5634, 0.0957, 0.7128], ["O", 0.6526, 0.0108, 0.746], ["O", 0.806, 0.669, 0.5713], ["Nd", 0.4597, 0.7736, 0.3439], ["O", 0.5853, 0.3776, 0.4085], ["O", 0.4374, 0.4258, 0.3507], ["O", 0.7313, 0.6443, 0.4466], ["O", 0.5168, 0.9653, 0.6566], ["O", 0.9269, 0.5151, 0.741], ["O", 0.6878, 0.5256, 0.708], ["Nd", 0.7861, 0.42, 0.6491], ["Ti", 0.7539, 0.713, 0.7082], ["O", 0.0206, 0.482, 0.6496], ["O", 0.4186, 0.7983, 0.8102], ["Nd", 0.643, 0.0544, 0.5859], ["O", 0.6441, 0.2334, 0.7755], ["O", 0.1432, 0.9459, 0.3781], ["O", 0.1161, 0.1798, 0.681], ["Ti", 0.5089, 0.9881, 0.4527], ["O", 0.9678, 0.8933, 0.2951], ["O", 0.2422, 0.1821, 0.3275], ["O", 0.0344, 0.7509, 0.4888], ["O", 0.0858, 0.8706, 0.7716], ["Nd", 0.8943, 0.1383, 0.7001], ["O", 0.065, 0.1694, 0.8732], ["Nd", 0.7636, 0.3264, 0.3876], ["O", 0.4406, 0.1217, 0.364], ["Ti", 0.2908, 0.0238, 0.5734], ["Nd", 0.5501, 0.5846, 0.6019], ["Ti", 0.0284, 0.271, 0.8267], ["O", 0.2059, 0.0283, 0.8623], ["O", 0.4979, 0.5208, 0.5119], ["O", 0.2744, 0.098, 0.6456], ["O", 0.425, 0.3109, 0.7839], ["Ti", 0.8292, 0.7237, 0.2804], ["O", 0.9208, 0.1078, 0.7889], ["Ti", 0.1335, 0.1551, 0.6108], ["Ti", 0.0645, 0.0436, 0.3356], ["O", 0.0895, 0.984, 0.5733], ["O", 0.8858, 0.7104, 0.8737], ["O", 0.6955, 0.8389, 0.5764], ["O", 0.3241, 0.2405, 0.4437], ["O", 0.5327, 0.6601, 0.4003], ["O", 0.4278, 0.5911, 0.7769], ["O", 0.153, 0.6206, 0.8369], ["Ti", 0.2972, 0.9477, 0.3616], ["O", 0.0871, 0.4385, 0.2513], ["O", 0.6818, 0.9449, 0.2966], ["O", 0.2277, 0.5786, 0.4557], ["O", 0.8947, 0.8177, 0.66], ["O", 0.9856, 0.5242, 0.3696], ["Nd", 0.2875, 0.3807, 0.7325], ["Nd", 0.9778, 0.9433, 0.8315], ["O", 0.0634, 0.5223, 0.5499], ["Ti", 0.3967, 0.2606, 0.3792], ["Nd", 0.914, 0.5187, 0.8329], ["O", 0.5026, 0.4526, 0.8994], ["O", 0.4804, 0.1386, 0.5808], ["O", 0.2314, 0.5734, 0.3434], ["Nd", 0.6386, 0.7825, 0.4789], ["O", 0.5964, 0.4007, 0.5936], ["O", 0.8954, 0.3002, 0.8515], ["O", 0.2441, 0.8583, 0.598], ["Nd", 0.2368, 0.7448, 0.5165], ["Nd", 0.2724, 0.8844, 0.8222], ["O", 0.3445, 0.8672, 0.4145], ["O", 0.4153, 0.6271, 0.8878], ["O", 0.613, 0.7221, 0.6813], ["Nd", 0.2692, 0.3998, 0.5011], ["Ti", 0.1183, 0.4977, 0.4012], ["O", 0.2595, 0.5357, 0.6758], ["Nd", 0.1497, 0.8752, 0.6886], ["Nd", 0.2438, 0.3906, 0.299], ["Nd", 0.685, 0.0692, 0.8333], ["O", 0.7984, 0.2888, 0.5634], ["Ti", 0.6089, 0.5543, 0.3891], ["Nd", 0.4472, 0.7773, 0.7187], ["O", 0.9851, 0.0442, 0.3989], ["O", 0.4207, 0.6147, 0.2732], ["O", 0.6003, 0.9246, 0.4173], ["Nd", 0.6193, 0.6424, 0.842], ["Ti", 0.5961, 0.3633, 0.7633], ["O", 0.7441, 0.2023, 0.6668], ["O", 0.7376, 0.8918, 0.8706], ["O", 0.6159, 0.1699, 0.4623], ["Ti", 0.1739, 0.4912, 0.6097], ["H", 0.0076, 0.3697, 0.2343], ["H", 0.5026, 0.6357, 0.2539], ["H", 0.6971, 0.8872, 0.2718], ["H", 0.7156, 0.7667, 0.2041], ["H", 0.4813, 0.0813, 0.9063], ["H", 0.4575, 0.4979, 0.915], ["H", 0.7325, 0.8953, 0.9089], ["H", 0.9008, 0.7185, 0.9117]]}, "structure_after_r2scan": {"lattice_angstrom": [[11.424, 0.0, 0.0], [-5.712, 9.894, 0.0], [0.0, 0.0, 25.07]], "sites_fractional": [["W", 0.1975, 0.6538, 0.0611], ["Se", 0.8637, 0.3215, 0.9954], ["Se", 0.8634, 0.3214, 0.1287], ["W", 0.3635, 0.9873, 0.0618], ["Se", 0.0299, 0.6536, 0.9948], ["Se", 0.0315, 0.6536, 0.1283], ["W", 0.1937, 0.1514, 0.0634], ["Se", 0.8642, 0.8219, 0.9955], ["Se", 0.8647, 0.8211, 0.1275], ["W", 0.3627, 0.488, 0.0613], ["Se", 0.0297, 0.1543, 0.9959], ["Se", 0.0283, 0.1544, 0.1296], ["W", 0.5294, 0.8208, 0.0613], ["Se", 0.1966, 0.4867, 0.9942], ["Se", 0.198, 0.4887, 0.1283], ["W", 0.531, 0.3211, 0.0621], ["Se", 0.1966, 0.9874, 0.9956], ["Se", 0.1968, 0.9855, 0.1293], ["W", 0.6963, 0.6533, 0.0616], ["Se", 0.3599, 0.3165, 0.997], ["Se", 0.3632, 0.3214, 0.1285], ["W", 0.863, 0.9887, 0.0621], ["Se", 0.5305, 0.6546, 0.9949], ["Se", 0.529, 0.6542, 0.1279], ["W", 0.6965, 0.1545, 0.062], ["Se", 0.3634, 0.821, 0.9942], ["Se", 0.3635, 0.8203, 0.1282], ["W", 0.8631, 0.488, 0.062], ["Se", 0.5302, 0.1551, 0.9952], ["Se", 0.53, 0.154, 0.1287], ["W", 0.0315, 0.8205, 0.0618], ["Se", 0.6965, 0.487, 0.9948], ["Se", 0.6968, 0.488, 0.1289], ["W", 0.0309, 0.3218, 0.0622], ["Se", 0.6967, 0.9887, 0.9952], ["Se", 0.6949, 0.9867, 0.1285], ["Nd", 0.0847, 0.6357, 0.2985], ["Ti", 0.2977, 0.5952, 0.8254], ["O", 0.3149, 0.638, 0.5761], ["Ti", 0.8742, 0.9093, 0.5825], ["O", 0.418, 0.4166, 0.6593], ["Nd", 0.5408, 0.3193, 0.5092], ["O", 0.1454, 0.3585, 0.4027], ["O", 0.7906, 0.2654, 0.312], ["O", 0.1524, 0.3614, 0.5816], ["O", 0.5512, 0.2735, 0.692], ["Ti", 0.9066, 0.4229, 0.5233], ["O", 0.9226, 0.6664, 0.257], ["O", 0.8027, 0.4917, 0.4973], ["Nd", 0.101, 0.0045, 0.4731], ["Ti", 0.8591, 0.6892, 0.5033], ["O", 0.9578, 0.366, 0.4602], ["O", 0.463, 0.9977, 0.8711], ["O", 0.3216, 0.2603, 0.5638], ["O", 0.0357, 0.3391, 0.7435], ["O", 0.7378, 0.6505, 0.338], ["O", 0.304, 0.0134, 0.5019], ["O", 0.7102, 0.7682, 0.2418], ["O", 0.1815, 0.7165, 0.7173], ["O", 0.828, 0.1618, 0.3973], ["O", 0.9263, 0.0936, 0.5969], ["O", 0.0679, 0.1975, 0.4951], ["O", 0.6591, 0.4615, 0.7998], ["O", 0.873, 0.8807, 0.5039], ["Ti", 0.9961, 0.2171, 0.4365], ["O", 0.3706, 0.9966, 0.7348], ["O", 0.4967, 0.9103, 0.5162], ["O", 0.9996, 0.1777, 0.309], ["Ti", 0.4436, 0.286, 0.6336], ["O", 0.7713, 0.7732, 0.7759], ["Nd", 0.2709, 0.2371, 0.8677], ["O", 0.284, 0.8451, 0.3132], ["Ti", 0.0718, 0.5297, 0.7218], ["Ti", 0.8238, 0.1356, 0.3257], ["O", 0.1986, 0.3737, 0.8222], ["Ti", 0.5535, 0.0759, 0.7095], ["O", 0.6197, 0.9821, 0.7453], ["O", 0.8181, 0.7017, 0.5729], ["Nd", 0.4593, 0.7862, 0.35], ["O", 0.596, 0.3936, 0.4109], ["O", 0.4489, 0.4387, 0.3514], ["O", 0.7322, 0.659, 0.4486], ["O", 0.5, 0.9555, 0.6541], ["O", 0.9, 0.4928, 0.7394], ["O", 0.7294, 0.588, 0.6828], ["Nd", 0.7792, 0.4174, 0.6541], ["Ti", 0.7666, 0.7525, 0.7052], ["O", 0.011, 0.4864, 0.6528], ["O", 0.3834, 0.7744, 0.8023], ["Nd", 0.6406, 0.0623, 0.5857], ["O", 0.6112, 0.198, 0.7839], ["O", 0.1428, 0.9573, 0.3813], ["O", 0.1144, 0.1989, 0.6699], ["Ti", 0.5089, 0.0006, 0.4554], ["O", 0.9729, 0.9193, 0.297], ["O", 0.2461, 0.2024, 0.3332], ["O", 0.0366, 0.7694, 0.4892], ["O", 0.0726, 0.8828, 0.7676], ["Nd", 0.8937, 0.1327, 0.6951], ["O", 0.0369, 0.1507, 0.8698], ["Nd", 0.771, 0.3384, 0.398], ["O", 0.4396, 0.1285, 0.3708], ["Ti", 0.2956, 0.0434, 0.5745], ["Nd", 0.5868, 0.6057, 0.6087], ["Ti", 0.0038, 0.2506, 0.8206], ["O", 0.1899, 0.0133, 0.8638], ["O", 0.5105, 0.5604, 0.5197], ["O", 0.2841, 0.1158, 0.6458], ["O", 0.3732, 0.2666, 0.7837], ["Ti", 0.8392, 0.7479, 0.2817], ["O", 0.9025, 0.0861, 0.7833], ["Ti", 0.1284, 0.1839, 0.5999], ["Ti", 0.0691, 0.0659, 0.3394], ["O", 0.095, 0.0132, 0.5702], ["O", 0.8729, 0.6846, 0.867], ["O", 0.6953, 0.862, 0.576], ["O", 0.3405, 0.2708, 0.449], ["O", 0.5253, 0.6647, 0.4041], ["O", 0.4141, 0.5771, 0.7725], ["O", 0.1164, 0.5758, 0.817], ["Ti", 0.2953, 0.9559, 0.3672], ["O", 0.0975, 0.4603, 0.259], ["O", 0.6776, 0.9563, 0.3055], ["O", 0.2323, 0.5912, 0.4657], ["O", 0.9027, 0.8862, 0.6606], ["O", 0.9863, 0.5353, 0.3788], ["Nd", 0.2644, 0.37, 0.7307], ["Nd", 0.9584, 0.9257, 0.8316], ["O", 0.0564, 0.5517, 0.5548], ["Ti", 0.4076, 0.2776, 0.3837], ["Nd", 0.8773, 0.4878, 0.8269], ["O", 0.4849, 0.4349, 0.8923], ["O", 0.4852, 0.1498, 0.5799], ["O", 0.2355, 0.5902, 0.3536], ["Nd", 0.6332, 0.789, 0.4831], ["O", 0.6018, 0.4083, 0.5948], ["O", 0.8658, 0.274, 0.8463], ["O", 0.2363, 0.8751, 0.5979], ["Nd", 0.238, 0.7658, 0.5198], ["Nd", 0.2579, 0.886, 0.8121], ["O", 0.3401, 0.873, 0.4203], ["O", 0.3952, 0.6121, 0.8815], ["O", 0.614, 0.7483, 0.6814], ["Nd", 0.2882, 0.4258, 0.504], ["Ti", 0.1224, 0.512, 0.4114], ["O", 0.2441, 0.5362, 0.6811], ["Nd", 0.1547, 0.8991, 0.6862], ["Nd", 0.2476, 0.4123, 0.3113], ["Nd", 0.6673, 0.0454, 0.8308], ["O", 0.7979, 0.302, 0.5701], ["Ti", 0.6151, 0.5723, 0.3907], ["Nd", 0.4235, 0.7584, 0.7127], ["O", 0.996, 0.0665, 0.4042], ["O", 0.4229, 0.6306, 0.2807], ["O", 0.5983, 0.9346, 0.4201], ["Nd", 0.595, 0.6242, 0.8326], ["Ti", 0.5458, 0.3069, 0.7664], ["O", 0.7277, 0.1863, 0.6707], ["O", 0.7111, 0.8635, 0.8672], ["O", 0.6205, 0.183, 0.4677], ["Ti", 0.1706, 0.5164, 0.6114], ["H", 0.0128, 0.3841, 0.2476], ["H", 0.5041, 0.6494, 0.2614], ["H", 0.6957, 0.9057, 0.2782], ["H", 0.7208, 0.7861, 0.204], ["H", 0.4575, 0.0645, 0.8926], ["H", 0.4419, 0.4843, 0.9063], ["H", 0.6917, 0.8619, 0.9048], ["H", 0.8818, 0.6902, 0.9053]]}, "definitions": "The barrier for holes is the channel's valence edge less the insulator's, and that for electrons is the insulator's conduction edge less the channel's. By our own rule, the glass's valence edge passes over one filled level for every 20 anions, which in oxides usually puts it 0.2 to 0.7 eV under the highest, and with nitrogen can put it further. Its conduction edge passes over up to as many empty levels that are spread over fewer than ten atoms.", "run_times": ["r²SCAN and HSE06 on the channel in our DFT code, 2 runs (3 to 12 atoms): 24 to 45 s each on 16 vCPUs (AMD EPYC, Intel Xeon).", "melt, quench and vibrations of the glass with PET-MAD, 6 runs (99 atoms): 1,005 to 1,833 s each on 4 vCPUs (AMD EPYC, Intel Xeon).", "r²SCAN relaxation of the glass in our DFT code, 6 runs (99 atoms): 163 to 929 s each on 16 vCPUs (AMD EPYC, Intel Xeon).", "levels of the glass in our DFT code, once with HSE06 and twice with dielectric-dependent PBE0, 6 runs (99 atoms): 254 to 757 s each on 16 vCPUs (AMD EPYC, Intel Xeon).", "melt and quench of the film with PET-MAD, 16 runs (133 atoms): 672 to 4,160 s each on 4 vCPUs (AMD EPYC, Intel Xeon).", "relaxation of the sheet on the film with PET-MAD and D3, 16 runs (169 atoms): 341 to 634 s each on 4 vCPUs (AMD EPYC, Intel Xeon).", "r²SCAN+rVV10 relaxation of the stack in our DFT code, 16 runs (169 atoms): 128 to 305 s each on 16 vCPUs (AMD EPYC, Intel Xeon)."]}